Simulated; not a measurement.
{"formula": "InTe", "space_group": "R-3m", "property": "point defect", "of": {"defect": "I on Te's site"}, "method": {"name": "r²SCAN+rVV10 supercell at one k-point, searched from several starting structures in PBEsol, corrected for its size, and set against HSE06's band edges", "program": "VASP 6.6.1, with our DFT code for the band edges and the permittivity, and pydefect 0.10.1 for the correction"}, "notes": ["Charges from +1 to −1 were calculated, in a supercell of 48 atoms whose images lie 12.7 Å apart. There, at one mean-value k-point, away from Γ, VASP relaxed twelve defect structures with PBEsol, and then, with r²SCAN+rVV10, the best at each charge that the defect held. A relaxation stops, often at its first step in the second functional, once it is predicted to gain under 4 meV more in the first or 8 meV in the second, and that gain is counted. One that runs out of steps may have up to 50 meV left. The size correction (after Kumagai and Oba) uses a static permittivity of 8.7 to 11.7 by axis.", "I₂ is taken as no richer than at 1000 K and 1 bar, and all else is at 0 K.", "Only the nearest neighbours are listed, so longer bonds may be left out.", "The remaining notes are on the crystal's structure and ground state.", "Without spin–orbit coupling, a narrow gap in r²SCAN+rVV10 of a compound of Sb, Te, Hg or Tl can be too wide as well as too narrow."], "structure": {"cell": {"a": 4.317, "c": 26.71}, "sites": [["In", "6c", 0, 0, 0.052], ["Te", "6c", 0, 0, 0.2298]], "relaxed_in": "r²SCAN+rVV10", "starting_structure": "a calculated one from the Alexandria database"}, "values": {"host_band_gap_eV": 0.96, "stable_charges": [1, -1], "further_charges_may_be_stable": true, "transition_levels": [{"charges": "+1/-1", "above_valence_band_eV": 0.82, "below_conduction_band_eV": 0.14}], "formation_energy_with_fermi_level_at_valence_band_top_eV": {"+1": 0.39, "0": 1.31, "-1": 2.04}, "formation_energy_with_fermi_level_in_mid_gap_eV": 0.87, "growth_for_these_energies": {"favours_the_defect": "most", "chemical_potentials_from_elements_at_0_K_eV": {"I": -1.06, "Te": -0.84}, "in_equilibrium_with": ["I₂ gas at 1000 K and 1 bar", "solid In₄Te₃ from the Materials Project"]}, "capture_of_a_carrier": {"charge_before": -1, "captures": "hole", "zero_phonon_line_eV": 0.73, "relaxation_energy_eV": 0.34, "mean_phonon_energy_meV": 11, "huang_rhys_factor": 30.7, "classical_barrier_to_nonradiative_capture_eV": 0.11, "emission_peak_if_radiative_eV": 0.39, "emission_width_at_300_K_eV": 0.31}}, "ground_state": {"method": "r²SCAN+rVV10", "program": "our DFT code", "energy_above_hull_meV_per_atom": 0, "magnetic_order": "none"}, "notes_on_the_results": {"notes": ["Aligned by the mean electrostatic potential, HSE06's valence-band top lies 0.15 eV below r²SCAN+rVV10's, and its conduction-band bottom 0.21 eV above r²SCAN+rVV10's, whose gap is 0.59 eV with the supercell's settings. These values leave out spin–orbit coupling, which narrows the ground state's gap by 0.10 eV. Unless it is said below, a deep level stays put while those edges move, so its depth changes by that edge's shift.", "The level (+1/−1) takes more than one electron at once, but there the charge 0 lies 0.09 eV higher, so near that a negative U isn't shown.", "At a charge of +1, it has 3 In at 3.02 Å, where Te had 3 In at 2.85 Å. At a charge of −1, it has 2 In at 2.93 Å, where Te had 3 In at 2.85 Å (of which 1 In is now 4.16 Å away), and lies 0.3 Å off the site, and one In atom has moved 1.5 Å away from the defect's site.", "At a charge of −1 the defect can capture a hole from the valence-band top, which frees 0.73 eV. The atoms then move, by 6.5 amu^½ Å in mass-weighted distance, and give 0.34 eV to phonons, so the emission peaks at 0.39 eV. Of that relaxation, 0.03 eV is the correction for the cell's size, mostly for the ions' polarisation beyond it. The motion and its forces are only those within the cell. By the forces that set off that motion, the phonons' mean energy is 11 meV, and so the Huang–Rhys factor is 31. That makes the band 0.14 eV wide at half its height in the cold, and 0.31 eV at 300 K. The two states' parabolas cross 0.11 eV up, which is the classical barrier to capture without light. Any error in HSE06's gap passes into these energies. This capture is at the level (0/−1), 0.73 eV above the valence-band top and 0.23 eV below the conduction-band bottom. That isn't among the levels above, since the state at a charge of 0 misses being stable by 0.09 eV where it comes nearest. In that state, with one unpaired electron and 44% of the atoms' spin on two In, it has 2 In at 2.95 Å, where Te had 3 In at 2.85 Å (of which 1 In is now 3.65 Å away), and lies 0.4 Å off the site, and one In atom has moved 1.1 Å away from the defect's site. Stiff modes rule the phonons' mean energy, so the Huang–Rhys factor is a lower bound. In our tests in GaN, this method's emission peaks were 0.15 to 0.9 eV too low."], "on_the_method": {"known_error": "Twenty donors' levels were 0.15 eV from measured ones on average, but the seven deeper than 0.1 eV were 0.4 off and the worst 1.4; formation energies were 0.5 eV off for Schottky and Frenkel pairs, nearly all in halides, and a like calculation of neutral oxygen vacancies was 0.8 eV off."}}, "run_times": {"this_property": ["Our DFT code, r²SCAN single point, 2 runs (4 atoms): 5 s (81 k-points) and 7 s (338 k-points) on 4 vCPUs (AMD EPYC).", "Our DFT code, r²SCAN single point with band energies, 2 runs (4 atoms, 196 k-points): 7 s (bands at 9 k-points) and 9 s (bands at 88 k-points) on 4 vCPUs (AMD EPYC).", "Our DFT code, HSE06 single point with band energies (4 atoms, 100 k-points, bands at 2 k-points): 6.8 min on 16 vCPUs (AMD EPYC).", "Our DFT code, r²SCAN single point with band energies (4 atoms, 196 k-points, bands at 4 k-points): 7 s on 4 vCPUs (AMD EPYC).", "Our DFT code, r²SCAN DFPT Γ-point phonons, permittivity and Born charges with their ground state (4 atoms, 338 k-points, further k-points of its own for the field's response): 43 s on 16 vCPUs (AMD EPYC).", "pydefect, finite-size charge corrections, 12 runs: 2 to 3 s each on 4 vCPUs, summing to 25 s.", "Its runs, timed or not, include those on the perfect crystal, and any on an element, but not those behind its hull of competing phases."]}}